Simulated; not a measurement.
{"formula": "YCrF6", "space_group": "C2/m", "property": "magnetic ground state among collinear orders", "method": {"name": "r²SCAN+U+rVV10 (U = 1 eV on Cr)", "program": "dft", "known_error": "On oxides and halides with a U in our tests, it told rightly whether a magnet has a net moment or is an antiferromagnet in 158 of 184, missed measured ordered moments by 0.3 μB on average, and gave an order to 10 of 11 that really have none. Its competing phases and elements may have used any of our builds. Put on one zero, their energies agreed within 0.13 meV per atom in nine of ten, but about one magnetic run in fifty ended in another state."}, "notes": ["The moments are spins alone, and a site's is that within a sphere whose radius is about 0.4 of its atom's shortest bond.", "In our tests on five chlorides and bromides, the gap in r²SCAN with a U was up to 1.5 eV too narrow. We have tested no fluoride, whose gap may be several eV too narrow."], "caution": "Some of these results are doubtful; see the notes after them.", "values": {"magnetic_order": "ferromagnetic", "kind_of_order_is_decided_in_this_method": false, "net_moment_μB_per_formula_unit": 3.0, "magnetisation_T": 0.34, "site_moments_μB": {"Cr": 2.39}, "list_of_orders": [{"order": "spins opposed in none of the Cr–Cr pairs at 4.71 Å and all at 5.03 Å", "energy_meV_per_magnetic_atom": -0.2}, {"order": "spins opposed in half of the Cr–Cr pairs at 4.71 Å and half at 5.03 Å", "energy_meV_per_magnetic_atom": -0.2}, {"order": "spins opposed in all of the Cr–Cr pairs at 4.71 Å and all at 5.03 Å", "energy_meV_per_magnetic_atom": -0.2}, {"order": "spins opposed in half of the Cr–Cr pairs at 4.71 Å and none at 5.03 Å", "energy_meV_per_magnetic_atom": -0.2}, {"order": "parallel spins", "energy_meV_per_magnetic_atom": 0}]}, "structure": {"cell": {"a": 5.296, "b": 7.788, "c": 5.03, "beta": 101.4}, "sites": [["Y", "2a", 0, 0, 0], ["Cr", "2d", 0, 0.5, 0.5], ["F", "4i", 0.2262, 0, 0.6901], ["F", "8j", 0.1884, 0.3395, 0.755]], "relaxed_in": "r²SCAN+U+rVV10 (U = 1 eV on Cr)", "starting_structure": "a calculated one from the Alexandria database"}, "ground_state": {"method": "r²SCAN+U+rVV10", "program": "dft", "energy_above_hull_meV_per_atom": 117}, "notes_on_the_results": {"notes": ["By their coarse meshes of k-points, the list's energies can be several meV off.", "The lowest orders that were compared lie within 1 meV per magnetic atom of each other, so in this method the crystal would order only below about 10 K, if at all, unless other pairs of spins couple more strongly.", "In a separate calculation of its elastic constants at 0 K, a strain lowered the structure's energy, so it came out mechanically unstable. These values are for it undistorted.", "Another structure of this formula, one from OQMD in space group Fm-3m, lies 33 meV per atom below the crystal.", "The magnetic order is undecided, since the lowest states are too close to rank with confidence. One of them has opposed spins and no net moment, and the values are for another.", "No state is clearly lower than this one, of those found from 12 collinear starts. The list's distances and energies, per Cr, are from rougher runs with fewer k-points, on the structure relaxed from parallel spins. With the full k-points, and relaxed only where that promised a gain, the best other state lies 0.2 meV per Cr lower. That is so slight that parallel spins are shown by convention. The gap depends on the order: in r²SCAN+U+rVV10 and on the same k-points, another state, with opposed spins and no net moment, has a gap that is 0.19 eV wider. The list leaves out further states, from −0.2 up."]}}